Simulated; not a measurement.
{"formula": "Cr", "space_group": "Im-3m", "property": "the elastic constants, and the bulk, shear and Young's moduli", "method": {"name": "small strains, starting from the crystal as relaxed in r²SCAN+D4", "program": "our DFT code", "run_in": "r²SCAN+D4", "as_run": ["Our DFT code strained the relaxed crystal, in r²SCAN+D4."], "in_general": "The cell is strained slightly along each independent direction, its atoms are relaxed, and the elastic constants are read from the stresses, in the ground state's own method and magnetic order. The moduli are Hill's means for a dense polycrystal at 0 K. They say how a perfect crystal gives at first, and nothing of when it yields or breaks. Our DFT code, VASP or ABINIT gives the forces and stresses, and our own scripts fit the constants to them. Outside our DFT code they also relax the atoms, and they correct VASP's stress for its cutoff."}, "notes": ["Our DFT code strained the relaxed crystal, in r²SCAN+D4."], "values": {"bulk_modulus_in_GPa": 111, "shear_modulus_in_GPa": 125, "Young's_modulus_in_GPa": 273}, "structure": {"cell": {"a": 2.948}, "sites": [["Cr", "2a", 0, 0, 0]], "relaxed_in": "r²SCAN+D4", "starting_structure": "a measured one from the Crystallography Open Database"}, "notes_on_the_results": {"notes": ["Elastic constants in GPa (atoms relaxed under strains of about 2%): C₁₁ = 316, C₁₂ = 8.8, C₄₄ = 110.", "A polycrystal, by Hill's mean: bulk modulus 111 GPa, shear modulus 125 GPa, Young's modulus 273 GPa, Poisson's ratio 0.09.", "A scan of these strained cells with the program dftd4 found no sharp step in D4."]}, "run_times": {"this_calculation": ["Our DFT code, r²SCAN+D4 relaxation in a fixed cell for the elastic constants, 3 runs (2 atoms, 28×28×28 k-mesh, spin-polarised, 1 step): 6 to 28 s each on 16 vCPUs (AMD EPYC), summing to 58 s.", "dftd4, D4 dispersion coefficients under strain (2 atoms): 1 s on 4 vCPUs (AMD EPYC).", "Together these used 16 vCPU-minutes."]}}